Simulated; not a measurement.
{"formula": "SbAs3", "space_group": "R3m", "property": "electric field gradients and quadrupole couplings", "method": {"name": "r²SCAN+rVV10", "program": "dft", "known_error": "In our tests on 74 crystals, 83 quadrupole couplings of various elements lay typically 10% from the measured ones, and within 25% four times in five, though small ones can be far off."}, "notes": ["The gradients are for atoms at rest. Vzz is the tensor's principal value of largest size. A coupling is the size of eQVzz/h, for the isotope's tabulated quadrupole moment Q (Stone, IAEA, INDC(NDS)-0833, 2021). A site's number counts its element's sites in the structure's order.", "Spin–orbit coupling is left out, which can move the gradients at and beside Sb. In our tests it moved some heavy elements' by next to nothing, and Bi's in Bi₂Se₃ by over half."], "caution": "Some of these results are doubtful; see the notes after them.", "values": {"sites": {"Sb": {"Vzz_1e21_V_per_m2": -9.2, "asymmetry": 0.0, "isotope": "121Sb", "quadrupole_coupling_size_MHz": 121, "highest_NQR_line_MHz": 36.2}, "As1": {"Vzz_1e21_V_per_m2": -7.34, "asymmetry": 0.0, "Vzz_axis": "along c", "isotope": "75As", "quadrupole_coupling_size_MHz": 55.2, "highest_NQR_line_MHz": 27.6}, "As2": {"Vzz_1e21_V_per_m2": -7.65, "asymmetry": 0.0, "Vzz_axis": "along c", "isotope": "75As", "quadrupole_coupling_size_MHz": 57.5, "highest_NQR_line_MHz": 28.7}, "As3": {"Vzz_1e21_V_per_m2": -1.52, "asymmetry": 0.0, "Vzz_axis": "along c", "isotope": "75As", "quadrupole_coupling_size_MHz": 11.5, "highest_NQR_line_MHz": 5.73}}}, "structure": {"cell": {"a": 3.912, "c": 21.592}, "sites": [["Sb", "3a", 0, 0, 0], ["As", "3a", 0, 0, 0.2248], ["As", "3a", 0, 0, 0.5017], ["As", "3a", 0, 0, 0.7332]], "relaxed_in": "r²SCAN+rVV10", "starting_structure": "a guess, made by putting other elements into another crystal's structure, and relaxing or resizing it with learned potentials"}, "ground_state": {"method": "r²SCAN+rVV10", "program": "dft", "energy_above_hull_meV_per_atom": 24, "magnetic_order": "none"}, "notes_on_the_results": {"notes": ["By Löwdin's projections, As1's p orbital along the axis of Vzz holds 1.18 electrons, and the two across it 1.03 each on average; As2's p orbital along the axis of Vzz holds 1.15 electrons, and the two across it 1.00 each on average; As3's p orbital along the axis of Vzz holds 1.17 electrons, and the two across it 1.10 each on average. These counts move charge from anions to cations, so they compare only between sites with like neighbours, and to about 0.03 electron. In our tests an imbalance of under 0.2 electron followed the gradient poorly.", "At Sb, a coarser mesh of k-points may change the gradient by up to a quarter, or by 0.04 × 10²¹ V/m² where it is small.", "The remaining notes are on the crystal's structure and ground state.", "Another structure of this formula, one from Alexandria in space group R-3m, lies 8 meV per atom below the crystal."]}, "run_times": {"this_property": ["r²SCAN+rVV10 single point with electric field gradients, 2 runs (4 atoms): 20 s (4,624 k-points) and 65 s (13,500 k-points) on 16 vCPUs (Intel Xeon).", "r²SCAN+rVV10 single point (4 atoms, 2,704 k-points): 77 s on 4 vCPUs (Intel Xeon).", "Together these used 28 vCPU-minutes."]}}